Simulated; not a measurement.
{"formula": "C16H18OS", "space_group": "P-1", "property": "relaxed structure and formation energy", "method": {"name": "r²SCAN+rVV10", "program": "dft", "known_error": "On molecular and organic crystals with hydrogen in our tests, none with a Hubbard U, it put 14 formation energies 0.1 eV per atom below their measured enthalpies, and made volumes 5% too small, on average. Its competing phases and elements may have used any of our builds. Put on one zero, their energies agreed within 0.13 meV per atom in nine of ten, but about one magnetic run in fifty ended in another state."}, "notes": ["A learned potential took the relaxation's first steps, and DFT finished it. No distortion of lower symmetry was looked for, except any that an order of spins or orbitals brings, so the crystal may be unstable against one.", "The hull is built from a list of measured and predicted phases of these elements, in the same method. Most of those were relaxed by a learned potential and then loosely by DFT, which in a few left the potential's cell as it was.", "The formation energy leaves out zero-point energy, which matters with so much hydrogen.", "The cohesive energy is relative to free atoms, and not to free molecules.", "An organic compound can lie far above the hull and still keep, since its bonds change only over high barriers.", "The groups are judged by their atoms' distances, and leave out bonds to metals.", "A label such as C1 counts that element's sites, in the structure's order.", "The formation energy is relative to graphite, H₂ molecules, O₂ molecules and orthorhombic S₈.", "Our list of phases has no other structure of this formula, so none was compared.", "In a crystal of molecules, the gap in r²SCAN+rVV10 was typically 35 to 45% narrower than by G₀W₀ in our tests."], "values": {"formation_energy_eV_per_atom": -0.088, "energy_above_hull_meV_per_atom": 144, "cohesive_energy_eV_per_atom": 4.85, "band_gap_eV": 3.89, "gap_is_direct": false, "least_direct_gap_eV": 3.91, "density_g_per_cm3": 1.33, "volume_Å3_per_atom": 8.99, "magnetic_order": "none", "covalent_groups_of_non_metals_per_formula_unit": {"C16H18OS": 1}, "dimensions_of_bonding": 0, "is_polar": false, "nearest_neighbours_Å": {"C–H": 1.08, "C–C": 1.39, "O–S": 1.51}, "neighbours": {"C1, C2, C4, C5, C6, C8, C10, C12, C13 and C16": "1 H at 1.08 to 1.09 Å and 2 C at 1.39 to 1.40 Å (C–C–C 120 to 121°)", "C3 and C15": "3 C at 1.39 to 1.50 Å", "C7 and C9": "2 H at 1.09 to 1.10 Å (109 to 111° apart), 1 C at 1.53 Å and 1 S at 1.81 to 1.82 Å (C–C–S 111°)", "C11 and C14": "2 H at 1.09 to 1.10 Å (107 to 108° apart) and 2 C at 1.50 to 1.53 Å (C–C–C 111 to 114°)", "H1, H2, H3, H4, H5, H6, H7, H8, H9, H10, H11, H12, H13, H14, H15, H16, H17 and H18": "1 C at 1.08 to 1.10 Å", "O": "1 S at 1.51 Å", "S": "1 O at 1.51 Å and 2 C at 1.81 and 1.82 Å"}, "lowest_mixture_of_other_formulas": [{"formula": "CH4", "space_group": "I-43m", "share_of_atoms": 0.556, "formation_energy_eV_per_atom": -0.258, "structure_is_from": "the Materials Project"}, {"formula": "C", "share_of_atoms": 0.333}, {"formula": "H2O", "space_group": "R-3", "share_of_atoms": 0.083, "formation_energy_eV_per_atom": -1.067, "structure_is_from": "the Materials Project"}, {"formula": "S", "share_of_atoms": 0.028}], "energy_above_that_mixture_meV_per_atom": 144}, "structure": {"cell": {"a": 5.457, "b": 8.905, "c": 13.469, "alpha": 84.11, "beta": 86.36, "gamma": 84.4}, "sites": [["C", "2i", 0.0248, 0.1235, 0.3655], ["C", "2i", 0.0307, 0.0136, 0.8064], ["C", "2i", 0.1589, 0.0805, 0.1951], ["C", "2i", 0.1642, 0.9699, 0.6373], ["C", "2i", 0.1855, 0.1485, 0.2823], ["C", "2i", 0.1914, 0.0391, 0.7235], ["C", "2i", 0.2237, 0.2516, 0.0389], ["C", "2i", 0.2332, 0.4614, 0.6341], ["C", "2i", 0.2463, 0.4594, 0.8805], ["C", "2i", 0.26, 0.3807, 0.5506], ["C", "2i", 0.3235, 0.11, 0.1027], ["C", "2i", 0.3424, 0.7294, 0.3986], ["C", "2i", 0.369, 0.6477, 0.3153], ["C", "2i", 0.3883, 0.5372, 0.7918], ["C", "2i", 0.4192, 0.4496, 0.7015], ["C", "2i", 0.473, 0.2859, 0.5336], ["H", "2i", 0.0483, 0.1758, 0.4331], ["H", "2i", 0.0501, 0.0688, 0.8733], ["H", "2i", 0.0358, 0.2431, 0.0171], ["H", "2i", 0.0638, 0.4327, 0.862], ["H", "2i", 0.0673, 0.5363, 0.647], ["H", "2i", 0.1149, 0.3928, 0.4983], ["H", "2i", 0.1768, 0.8048, 0.4097], ["H", "2i", 0.226, 0.3539, 0.0772], ["H", "2i", 0.2308, 0.5289, 0.9434], ["H", "2i", 0.2242, 0.6605, 0.2626], ["H", "2i", 0.2874, 0.9915, 0.5721], ["H", "2i", 0.3347, 0.2198, 0.2853], ["H", "2i", 0.3368, 0.1132, 0.7258], ["H", "2i", 0.2898, 0.6489, 0.7733], ["H", "2i", 0.3323, 0.0123, 0.0591], ["H", "2i", 0.4306, 0.444, 0.184], ["H", "2i", 0.511, 0.1233, 0.1224], ["H", "2i", 0.4955, 0.2253, 0.4673], ["O", "2i", 0.3382, 0.6882, 0.0509], ["S", "2i", 0.4091, 0.2789, 0.923]], "relaxed_in": "r²SCAN+rVV10", "before_relaxation": {"source": "a measured one from the Crystallography Open Database", "space_group": "P-1", "cell": {"a": 5.505, "b": 9.159, "c": 13.598, "alpha": 83.77, "beta": 86.62, "gamma": 84.42}, "sites": [["C", "2i", 0.0159, 0.1272, 0.3608], ["C", "2i", 0.026, 0.0114, 0.8079], ["C", "2i", 0.1559, 0.0839, 0.1933], ["C", "2i", 0.1656, 0.9674, 0.6417], ["C", "2i", 0.176, 0.1526, 0.279], ["C", "2i", 0.1862, 0.0373, 0.7263], ["C", "2i", 0.2257, 0.2527, 0.0382], ["C", "2i", 0.2415, 0.4569, 0.6341], ["C", "2i", 0.2557, 0.4544, 0.88], ["C", "2i", 0.265, 0.3785, 0.5514], ["C", "2i", 0.3227, 0.1139, 0.1023], ["C", "2i", 0.3445, 0.7347, 0.3967], ["C", "2i", 0.368, 0.6553, 0.3144], ["C", "2i", 0.3986, 0.5281, 0.7912], ["C", "2i", 0.4254, 0.4422, 0.7017], ["C", "2i", 0.4727, 0.2834, 0.5354], ["H", "2i", 0.0308, 0.1747, 0.4186], ["H", "2i", 0.041, 0.0595, 0.8654], ["H", "2i", 0.0552, 0.2435, 0.0219], ["H", "2i", 0.0908, 0.4385, 0.8602], ["H", "2i", 0.0984, 0.5212, 0.6446], ["H", "2i", 0.1387, 0.39, 0.5057], ["H", "2i", 0.2037, 0.8011, 0.4066], ["H", "2i", 0.2258, 0.3397, 0.0755], ["H", "2i", 0.2362, 0.5199, 0.9337], ["H", "2i", 0.242, 0.6675, 0.2686], ["H", "2i", 0.2753, 0.9843, 0.586], ["H", "2i", 0.3, 0.2171, 0.2813], ["H", "2i", 0.3094, 0.1026, 0.7283], ["H", "2i", 0.315, 0.6269, 0.7719], ["H", "2i", 0.3354, 0.0284, 0.0629], ["H", "2i", 0.4365, 0.4576, 0.1883], ["H", "2i", 0.4882, 0.1265, 0.1228], ["H", "2i", 0.4897, 0.2309, 0.4785], ["O", "2i", 0.3374, 0.6892, 0.0473], ["S", "2i", 0.4134, 0.279, 0.9249]]}}, "measured": ["Measured at 100 K: a = 5.505 Å, b = 9.159 Å, c = 13.598 Å, α = 83.77°, β = 86.62° and γ = 84.42° (Eccles et al., Crystal Growth & Design, 2012; COD 4506193). The relaxed volume is 4.5% smaller. In the measured cell, the relaxed fractional coordinates put every atom but H within 0.10 Å of its measured place, and every H within 0.24 Å. A measured place of H is often rough, above all where it was found with X-rays, which hardly see H and put it too near the atom that it is bonded to."], "notes_on_the_results": {"notes": ["The strongest bonds, judged by their lengths, form separate C₁₆H₁₈OS groups, and the shortest contact between those is H–H at 2.14 Å. Between atoms other than H it is C–O at 3.31 Å.", "No moments survive from a start with parallel spins.", "The band gap is indirect, from the zone-boundary point k = (0, 0, 0.5) to the zone-boundary point k = (0, 0.5, 0.5). The least direct gap lies at a point near k = (0.01, 0.11, 0.22). Here k is in the reciprocal axes of the conventional cell."]}, "run_times": {"relaxation_and_ground_state": ["The learned potential PET-MAD, first guess at the structure, which DFT may not use (72 atoms): 55 s on 4 vCPUs (AMD EPYC).", "r²SCAN+rVV10 single point (72 atoms, 16 k-points, spin-polarised): 17 s on 16 vCPUs (Intel Xeon).", "r²SCAN+rVV10 relaxation, 2 runs (72 atoms): 25 s (80 k-points, 2 steps) and 46 s (16 k-points, 14 steps) on 16 vCPUs (Intel Xeon).", "r²SCAN+rVV10 single point with band energies, 2 runs (72 atoms, 18 k-points): 23 s (bands at 44 k-points) and 1.8 min (bands at 71 k-points) on 16 vCPUs (Intel Xeon).", "Together these used 62 vCPU-minutes."]}}